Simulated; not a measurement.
{"formula": "SrHfO3", "space_group": "Imma", "property": "phonon spectrum", "method": {"name": "harmonic phonons by finite displacements in r²SCAN", "program": "Our DFT code for the forces and phonopy 4.13 for the interpolation, with our own scripts for the force constants and sums", "known_error": "In our tests of r²SCAN, 11 of 136 crystals with a measured structure had an imaginary mode, and in 7 crystals whose lowest mode was at 20i to 73i cm⁻¹, VASP's lay within 9 cm⁻¹ of it."}, "notes": ["The force constants are from frozen waves at 5 distinct wavevectors, on a superlattice that is at least 11 Å across.", "The LO–TO splitting is from Born charges and ε∞ found by perturbation theory in our DFT code with r²SCAN.", "The zone's boundary is listed only where a wave doubles the cell.", "The dispersion's lines are in the reciprocal axes of the conventional cell, and run from Γ up to the wave that doubles the primitive cell. A point with * is interpolated, which is least sure for the lowest branches, and can make a real mode imaginary. At ζ = 0 the longitudinal modes have their shift for that direction.", "A negative frequency is an imaginary one.", "Wavevectors q are in the reciprocal axes of the conventional cell. After ≡ comes the shortest equivalent one.", "The values leave out spin–orbit coupling.", "The remaining notes are on the crystal's structure and ground state.", "The gap in r²SCAN is typically 20 to 30% too narrow, by our tests."], "caution": "Some of these results are doubtful; see the notes after them.", "structure": {"cell": {"a": 5.791, "b": 8.135, "c": 5.809}, "sites": [["Sr", "4e", 0, 0.25, 0.4912], ["Hf", "4a", 0, 0, 0], ["O", "4e", 0, 0.25, 0.9233], ["O", "8g", 0.25, 0.0417, 0.25]], "relaxed_in": "r²SCAN", "starting_structure": "a calculated one from the Materials Project"}, "values": {"has_imaginary_modes": true, "most_imaginary_frequency_cm-1": -64, "most_imaginary_at": "q = (0, 0, 1) ≡ (0, 1, 0)", "highest_frequency_cm-1": 823, "optical_frequencies_at_gamma_cm-1": [77, 77, 97, 131, 132, 138, 148, 154, 186, 192, 199, 213, 218, 247, 247, 249, 251, 310, 391, 401, 426, 526, 532, 555, 591, 597, 822], "frequencies_at_zone_boundary_cm-1": {"q = (0, 0, 1) ≡ (0, 1, 0)": [-64, 77, 79, 97, 110, 111, 114, 128, 138, 154, 169, 175, 226, 235, 237, 256, 283, 297, 315, 321, 346, 371, 429, 441, 498, 520, 541, 602, 742, 801], "q = (0, 1/2, 1/2)": [60, 78, 86, 92, 106, 106, 112, 136, 170, 172, 173, 182, 187, 190, 220, 238, 260, 271, 329, 339, 351, 354, 438, 447, 560, 562, 565, 567, 775, 776], "q = (1/2, 1/2, 0)": [71, 71, 92, 92, 113, 113, 143, 143, 169, 169, 178, 178, 215, 215, 230, 230, 258, 258, 336, 336, 371, 371, 414, 414, 558, 558, 576, 576, 773, 773], "q = (1/2, 0, 1/2)": [75, 82, 95, 104, 105, 108, 111, 113, 137, 171, 178, 188, 204, 211, 242, 284, 286, 296, 310, 325, 328, 341, 432, 444, 511, 520, 534, 597, 759, 792]}, "dispersion_cm-1": {"(ζ, 0, 0)": {"ζ = 0": [0, 0, 0, 77, 77, 129, 131, 132, 138, 148, 154, 186, 198, 199, 213, 247, 247, 249, 251, 310, 380, 391, 401, 426, 526, 555, 591, 597, 712, 822], "ζ = 1/2*": [65, 75, 91, 102, 107, 114, 132, 139, 147, 149, 183, 192, 220, 226, 238, 255, 261, 267, 279, 332, 351, 390, 412, 423, 512, 565, 566, 568, 752, 780], "ζ = 1": [-64, 77, 79, 97, 110, 111, 114, 128, 138, 154, 169, 175, 226, 235, 237, 256, 283, 297, 315, 321, 346, 371, 429, 441, 498, 520, 541, 602, 742, 801]}, "(0, ζ, 0)": {"ζ = 0": [0, 0, 0, 77, 77, 97, 132, 138, 140, 148, 154, 192, 199, 213, 218, 223, 247, 247, 249, 310, 391, 400, 401, 426, 532, 555, 591, 597, 702, 822], "ζ = 1/2*": [-54, 71, 88, 94, 107, 117, 131, 132, 137, 146, 158, 172, 222, 228, 234, 241, 247, 265, 271, 325, 372, 406, 415, 422, 537, 551, 570, 612, 733, 820], "ζ = 11/12*": [-64, 77, 79, 98, 111, 111, 114, 129, 138, 154, 168, 174, 226, 236, 237, 255, 282, 292, 313, 326, 345, 373, 428, 440, 501, 521, 542, 603, 742, 802], "ζ = 1": [-64, 77, 79, 97, 110, 111, 114, 128, 138, 154, 169, 175, 226, 235, 237, 256, 283, 297, 315, 321, 346, 371, 429, 441, 498, 520, 541, 602, 742, 801]}, "(0, 0, ζ)": {"ζ = 0": [0, 0, 0, 77, 77, 97, 131, 132, 138, 148, 155, 186, 192, 213, 217, 218, 247, 249, 251, 296, 391, 401, 426, 434, 526, 532, 591, 597, 721, 822], "ζ = 1/2*": [51, 80, 86, 94, 98, 122, 123, 126, 130, 167, 170, 187, 188, 202, 214, 260, 265, 275, 282, 338, 355, 361, 437, 452, 508, 553, 554, 574, 755, 786], "ζ = 1": [-64, 77, 79, 97, 110, 111, 114, 128, 138, 154, 169, 175, 226, 235, 237, 256, 283, 297, 315, 321, 346, 371, 429, 441, 498, 520, 541, 602, 742, 801]}}, "density_of_states": {"bin_width_cm-1": 50, "percent_of_modes": [1, 12, 16, 12, 10, 11, 7, 5, 7, 0, 6, 7, 0, 0, 1, 4, 1], "percent_imaginary": 0.3}, "mean_frequency_cm-1": null, "zero_point_energy_meV_per_atom": null, "vibrational_entropy_J_per_K_mol_atoms": null, "isochoric_heat_capacity_J_per_K_mol_atoms": null}, "ground_state": {"method": "r²SCAN", "program": "our DFT code", "energy_above_hull_meV_per_atom": 0, "magnetic_order": "none"}, "notes_on_the_results": {"notes": ["There are imaginary modes at 1 of the 5 wavevectors that were calculated. The lowest calculated mode is 64i cm⁻¹ at the zone-boundary point q = (0, 0, 1) ≡ (0, 1, 0). It has 58% of its kinetic energy on O and 42% on Sr. O moves furthest. So the crystal would distort at 0 K, unless zero-point motion prevents it. Heat can make such a structure stable, which harmonic phonons can't show.", "The optical frequencies at Γ are without the shift of the longitudinal modes, which takes none above the highest.", "The sums over the modes don't count as values, since they need every mode to be real. With every imaginary mode, which is 0.3% of all, taken as a real one of the same size, the sums over the zone give a mean frequency of 296 cm⁻¹, a zero-point energy of 55.1 meV per atom, and at 298 K an entropy of 24.5 and a heat capacity of 20.4 J/(K·mol of atoms). The lowest gap in the spectrum runs from 452 to 498 cm⁻¹."]}, "run_times": {"this_property": ["Our DFT code, r²SCAN single point, 46 runs: from 10 s (10 atoms, 4×4×4 k-mesh) to 25 s (20 atoms, 32 k-points) on 4 vCPUs (AMD EPYC), summing to 15 min.", "Our DFT code, r²SCAN DFPT permittivity and Born charges with their ground state (10 atoms, 4×4×4 k-mesh, further k-points of its own for the field's response): 34 s on 4 vCPUs (AMD EPYC).", "phonopy, phonon spectrum and thermal properties from given force constants (10 atoms): 5 s on 4 vCPUs (AMD EPYC).", "phonopy, phonon density of states from given force constants (10 atoms): 3 s on 4 vCPUs (AMD EPYC).", "phonopy, phonon dispersion from given force constants (10 atoms): 2 s on 4 vCPUs (AMD EPYC).", "Together these used 65 vCPU-minutes."]}}